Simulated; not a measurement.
{"formula": "TlBr", "space_group": "Fm-3m", "property": "infrared spectrum", "method": {"name": "r²SCAN+rVV10, from the harmonic vibrations at Γ and the Born charges, with the response to a field in r²SCAN", "program": "dft", "known_error": "In our tests of r²SCAN on 200 measured infrared and Raman lines of 41 crystals, half of the frequencies were within 1.6% and nine in ten within 7%, soft ones worst, but no intensity was compared with a measurement."}, "notes": ["By symmetry, the optical modes are T1u, seen in infrared spectra alone.", "The lines are at their harmonic, transverse frequencies. Stability away from Γ wasn't calculated. Intensities are areas, averaged over directions and for a mole of the formula as it's written. A relative one has the largest as 100. Only the main shares of the kinetic energy are given.", "The values leave out spin–orbit coupling.", "The remaining notes are on the crystal's structure and ground state.", "A real form can lie above another if it is made at high pressure or temperature. DFT can also misrank two forms, as r²SCAN puts rutile above anatase, and hcp Co above bcc.", "Without spin–orbit coupling, the gap in r²SCAN+rVV10 of a halide of Tl or Pb is typically about 10% too narrow.", "With spin–orbit coupling a gap in r²SCAN+rVV10 is usually too narrow, so it needn't be nearer the real one than the gap without."], "values": {"infrared_active_lines": 1, "strongest_line_cm-1": 64, "its_intensity_km_per_mol": 186, "total_intensity_km_per_mol": 186, "highest_polar_longitudinal_frequency_cm-1": 115, "lines": [{"frequency_cm-1": 64, "symmetry": "T1u", "relative_intensity": 100, "raman_active": false, "kinetic_energy": "Br 72%, Tl 28%"}]}, "measured": ["Measured on TlBr (Pm-3m): zone-centre LO phonon 101 cm⁻¹ (infrared reflectivity oscillator fit)."], "structure": {"cell": {"a": 6.602}, "sites": [["Tl", "4a", 0, 0, 0], ["Br", "4b", 0.5, 0.5, 0.5]], "relaxed_in": "r²SCAN+rVV10", "starting_structure": "a calculated one from the Materials Project"}, "ground_state": {"method": "r²SCAN+rVV10", "program": "dft", "energy_above_hull_meV_per_atom": 34, "magnetic_order": "none"}, "notes_on_the_results": {"notes": ["The Born charges, as means over directions and each element's atoms, are 1.91 for Tl and −1.91 for Br. A flat surface's strongest phonon polariton, at which the permittivity is −1, lies at 108 cm⁻¹.", "The remaining notes are on the crystal's structure and ground state.", "The crystal lies 34 meV per atom above another structure of this formula, a measured one (COD 9008825) in space group Pm-3m."]}, "run_times": {"this_property": ["r²SCAN+rVV10 finite-difference Γ-point phonons with their ground state (2 atoms, 6×6×6 k-mesh): 10 s on 4 vCPUs (Intel Xeon).", "r²SCAN DFPT permittivity and Born charges with their ground state (2 atoms, 6×6×6 k-mesh, further k-points of its own for the field's response): 6 s on 4 vCPUs (AMD EPYC).", "Together these used 64 vCPU-seconds."]}}